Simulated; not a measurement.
{"reaction": "Si2H6 + HF → SiH3F + SiH4", "what": "Exchange of SiH3 in disilane with HF, in the gas", "ligands": {"SiH3": "silyl"}, "about": "Each species is calculated as one uncharged molecule in vacuum, in its lowest form found, whatever its form in a real solid, liquid or vapour. Molecules are chosen to fill series, and some have never been made.", "series": ["Exchange of X in SiH3X with HF, in the gas", "Exchange of SiH3 in SiH3(SiH3) with a co-reactant, in the gas"], "method": {"program": "The DFT code, in Gaussian basis sets, with all electrons and scalar relativity (X2C).", "structures": "Shapes, conformers and spins were searched with the learned potential OrbMol-v2. The lowest few of each spin were then relaxed in PBE0-D3(BJ), which also gave the harmonic vibrations. That used x2c-TZVPPall on C and H, and the energies' basis on other atoms.", "energies": "Single points on those structures, each with a search for lower electronic states, in x2c-TZVPPall (quadruple zeta from K on) with added diffuse functions, and with no counterpoise correction. Open shells are unrestricted, and so is a singlet where that lowers it. Each species has the spin that is lowest in ωB97M-V, which is the main method. ωB97M(2) is a double hybrid.", "CCSD(T)": "On restricted Hartree–Fock orbitals, in x2c-TZVPPall, plus MP2's change on going to x2c-QZVPPall with added diffuse functions. Hf to Hg instead have cc-pwCVTZ-PP and cc-pwCVQZ-PP, with core potentials. The valence is correlated, with any shells just under it, and the rest is frozen. It isn't extrapolated to a complete basis.", "thermal_terms": "An ideal gas at 1 bar, of rigid rotors with PBE0-D3(BJ)'s unscaled harmonic vibrations. The entropy of modes under about 100 cm⁻¹ is damped by Grimme's formula. Only one conformer counts, so entropies and free energies of floppy molecules are rough. All the methods share these terms, and the spin–orbit shift.", "charges_and_bond_orders": "Intrinsic charges and spin populations come from the DFT code's own form of intrinsic atomic orbitals, and bond orders are Wiberg–Mayer indices in similar orbitals.", "spin_orbit_coupling": "Only degenerate radicals' first-order lowering is counted, from their PBE0 orbitals, or for a free atom from the DFT code's built-in PBE atom."}, "check_against_measurements": "This reaction counts as unchecked, as the check had too few cases like it. On 30 measured exchange enthalpies (nearly all the mean, per ligand, of replacing all of a centre's halides, methyls or hydrides with HF or water), ωB97M-V is off by a mean of 5 kJ/mol (11%), and passes the marks that were set beforehand.", "check_of_the_search": "Of 139 random reactions that were searched again, with 2.5 times the effort and other random starts, 0 of 263 species and 2 of 32 saddles came out over 4 kJ/mol lower. The largest fall in a barrier was 41 kJ/mol (13%). The reaction enthalpies moved by a mean of 0.1 kJ/mol (0.04%). That leaves out 1 whose repeat hadn't ended.", "products_less_reactants": {"enthalpy_at_298_K_kJ_per_mol": {"ωB97M-V": -128.3, "PBE0-D3(BJ)": -104.7, "r²SCAN-D4": -120.8, "ωB97M(2)": -129.0, "CCSD(T)": -126.5}, "agreement": "The 5 values agree on its sign. They span 24 kJ/mol, or 19% of ωB97M-V's.", "its_parts_kJ_per_mol": {"ωB97M-V electronic energy": -125.6, "spin–orbit shift": 0.0, "PBE0-D3(BJ) zero-point energy": 0.3, "heating to 298 K": -3.0}, "PBE0-D3(BJ)_entropy_at_298_K_J_per_mol_K": -4, "ωB97M-V_Gibbs_energy_at_1_bar_kJ_per_mol": {"298 K": -127, "500 K": -125, "700 K": -123}, "D3(BJ)_dispersion's_part_of_PBE0's_value_kJ_per_mol": 4.0}, "barrier": {"path": "One step, in the reactant's spin, in which one molecule of the co-reactant binds to the centre, and passes a hydrogen to the leaving ligand's donor atom. No other mechanism was searched, and one may be faster. Any complex of the two reactants isn't calculated here. Where a Lewis acid meets a base such as NH3 or H2O, the barrier from their complex can be higher by 100 kJ/mol or more.", "search": "It's the lowest found in 16 tries with the learned potential OrbMol-v2, refined in PBE0-D3(BJ). It was followed downhill to both sides in PBE0-D3(BJ) too.", "check_against_measurements": "This kind of step is unchecked, as the check had no such case. A check on 9 measured activation energies (of β-hydride elimination from alkyls of B, Al and Ga, and of the decay of SiH4, Si2H6 and GeH4) missed its marks, as only 5 gave a saddle in PBE0. With ωB97M-V added for such saddles, 9 of the same cases give one, and ωB97M-V is off by a mean of 10 kJ/mol (6.3%), and most on Si2H6, whose saddle lies under its products. Its changes between like molecules are 83% off, and too few are clear for a verdict.", "from_the_separate_reactants_to_the_saddle_without_tunnelling": {"enthalpy_at_298_K_kJ_per_mol": {"ωB97M-V": 140.1, "PBE0-D3(BJ)": 135.6, "r²SCAN-D4": 123.5, "ωB97M(2)": 148.8, "CCSD(T)": 156.0}, "agreement": "The 5 values agree on its sign. They span 33 kJ/mol, or 23% of ωB97M-V's.", "its_parts_kJ_per_mol": {"ωB97M-V electronic energy": 147.5, "spin–orbit shift": 0.0, "PBE0-D3(BJ) zero-point energy": -1.6, "heating to 298 K": -5.9}, "PBE0-D3(BJ)_entropy_at_298_K_J_per_mol_K": -129, "ωB97M-V_Gibbs_energy_at_1_bar_kJ_per_mol": {"298 K": 179, "500 K": 205, "700 K": 232}, "D3(BJ)_dispersion's_part_of_PBE0's_value_kJ_per_mol": -4.4}, "saddle_in_PBE0-D3(BJ)": {"imaginary_wavenumber_cm⁻¹": 1158, "breaking": [{"bond": "F–H", "length_Å": 1.199, "order": 0.29}, {"bond": "Si–Si", "length_Å": 2.569, "order": 0.5}], "forming": [{"bond": "Si–H", "length_Å": 1.816, "order": 0.37}, {"bond": "Si–F", "length_Å": 1.961, "order": 0.25}], "moving_hydrogen's_intrinsic_charge_e": 0.24, "centre's_intrinsic_charge_e": 0.68, "atoms_Å": "Si 0.000 0.000 0.000; H -0.153 -1.428 0.340; H 1.338 0.357 0.594; H 0.143 0.387 -1.417; Si -0.411 1.798 1.788; H 0.218 1.068 2.913; H 0.503 2.817 1.221; H -1.652 2.468 2.272; F -1.948 0.136 -0.188; H -1.437 0.846 0.631"}}, "rates": {"method": "Transition-state theory for this one path, with no tunnelling or recrossing, for a free precursor molecule in 100 Pa of the co-reactant. It's capped where the step or its reverse would outrun the collisions of hard spheres 5 Å across. Where the two bind by over about 90 kJ/mol, most of the precursor can be held as their complex, and reacts more slowly than this. It's the forward rate alone, in the high-pressure limit, so a small molecule at a reactor's pressure can be far slower, and a surface far faster. The rates aren't checked against measurements, and an error of 10 kJ/mol changes one 8-fold at 300 °C. The methods share their entropies, whose error can be tenfold too, and isn't in the spread.", "200 °C": {"log10_of_the_rate_per_s": {"ωB97M-V": -12.3, "PBE0-D3(BJ)": -11.8, "r²SCAN-D4": -10.4, "ωB97M(2)": -13.2, "CCSD(T)": -14.0}, "spread_across_methods_in_powers_of_ten": 3.6, "in_ωB97M-V": {"set_by": "the saddle", "ΔH_kJ_per_mol": 139, "log10_of_the_prefactor_of_exp(−ΔH/RT)_per_s": 3.1}}, "300 °C": {"log10_of_the_rate_per_s": {"ωB97M-V": -9.5, "PBE0-D3(BJ)": -9.1, "r²SCAN-D4": -8.0, "ωB97M(2)": -10.3, "CCSD(T)": -11.0}, "spread_across_methods_in_powers_of_ten": 3.0, "in_ωB97M-V": {"set_by": "the saddle", "ΔH_kJ_per_mol": 139, "log10_of_the_prefactor_of_exp(−ΔH/RT)_per_s": 3.2}}, "400 °C": {"log10_of_the_rate_per_s": {"ωB97M-V": -7.5, "PBE0-D3(BJ)": -7.2, "r²SCAN-D4": -6.3, "ωB97M(2)": -8.2, "CCSD(T)": -8.8}, "spread_across_methods_in_powers_of_ten": 2.5, "in_ωB97M-V": {"set_by": "the saddle", "ΔH_kJ_per_mol": 139, "log10_of_the_prefactor_of_exp(−ΔH/RT)_per_s": 3.3}}}, "species": [{"species": "Si2H6", "name": "disilane", "formula": "H6Si2", "spin": "singlet", "starts_relaxed": {"by the learned potential": 16, "by DFT, until clearly higher": 4}, "in_PBE0-D3(BJ)": {"bonds_to_the_centre": [{"ligand": "H", "count": 3, "distances_Å": {"Si–H": 1.487}, "bond_order": 0.97, "relaxed_force_constant_N_per_m": 280, "ligand's_intrinsic_charge_e": -0.1}, {"ligand": "SiH3", "count": 1, "distances_Å": {"Si–Si": 2.338}, "bond_order": 1.01, "relaxed_force_constant_N_per_m": 170, "ligand's_intrinsic_charge_e": 0.0}], "angles_degrees": {"H–Si–H": [109], "H–Si–Si": [110]}, "centre's_charge_e": {"intrinsic": 0.3}, "dipole_moment_D": 0.0, "highest_filled_level_eV": -8.38, "orbital_gap_eV": 8.18, "zero_point_energy_kJ_per_mol": 127.6, "entropy_at_298_K_J_per_mol_K": 274, "strongest_harmonic_infrared_bands_[cm⁻¹,km/mol]": [[362, 36], [834, 469], [945, 149], [2204, 104], [2224, 351]], "atoms_Å": "Si 0.000 0.000 0.000; H 0.661 -0.787 -1.074; H -1.338 0.432 -0.483; H -0.184 -0.876 1.187; Si 1.300 1.860 0.560; H 1.485 2.737 -0.627; H 2.638 1.428 1.043; H 0.639 2.648 1.634"}}, {"species": "HF", "name": "hydrogen fluoride", "formula": "HF", "smiles": "F", "spin": "singlet"}, {"species": "SiH3F", "name": "fluorosilane", "formula": "H3FSi", "spin": "singlet", "starts_relaxed": {"by the learned potential": 16, "by DFT, until clearly higher": 3}, "in_PBE0-D3(BJ)": {"bonds_to_the_centre": [{"ligand": "H", "count": 3, "distances_Å": {"Si–H": 1.481}, "bond_order": 0.93, "relaxed_force_constant_N_per_m": 290, "ligand's_intrinsic_charge_e": -0.15}, {"ligand": "F", "count": 1, "distances_Å": {"Si–F": 1.601}, "bond_order": 0.66, "relaxed_force_constant_N_per_m": 518, "ligand's_intrinsic_charge_e": -0.57}], "angles_degrees": {"F–Si–H": [108], "H–Si–H": [111]}, "centre's_charge_e": {"intrinsic": 1.01, "Bader": 2.88}, "dipole_moment_D": 1.3, "highest_filled_level_eV": -9.79, "orbital_gap_eV": 9.32, "zero_point_energy_kJ_per_mol": 71.4, "entropy_at_298_K_J_per_mol_K": 239, "strongest_harmonic_infrared_bands_[cm⁻¹,km/mol]": [[717, 103], [871, 65], [954, 155], [979, 183], [2250, 287]], "atoms_Å": "Si 0.000 0.000 0.000; H 0.004 1.118 -0.970; H -0.949 0.270 1.104; H 1.362 -0.237 0.529; F -0.480 -1.324 -0.762"}}, {"species": "SiH4", "name": "silane", "formula": "H4Si", "smiles": "[SiH4]", "spin": "singlet"}], "run_times": ["search over shapes, conformers and spins, with the learned potential OrbMol-v2, 4 runs (2 to 8 atoms): 10 to 17 s each on 4 vCPUs (AMD EPYC, Intel Xeon).", "PBE0-D3(BJ) relaxations and vibrations, in the DFT code, 4 runs (2 to 8 atoms): 4 to 24 s each on 4 vCPUs (AMD EPYC).", "single points in four functionals, with PBE0's charges and bond orders, in the DFT code, 5 runs (2 to 10 atoms): 9 to 19 s each on 4 vCPUs (AMD EPYC).", "CCSD(T) in a triple-zeta basis, and MP2 in a quadruple-zeta one, in the DFT code, 2 runs (8 to 10 atoms): 8 to 12 s each on 8 vCPUs (AMD EPYC).", "CCSD(T) in a triple-zeta basis, and MP2 in a quadruple-zeta one, in the DFT code, 3 runs (2 to 5 atoms): 3 to 5 s each on 4 vCPUs (AMD EPYC).", "search for the saddle point, with the learned potential OrbMol-v2 (10 atoms): 69 s on 4 vCPUs (Intel Xeon).", "PBE0-D3(BJ) saddle search and vibrations, in the DFT code (10 atoms): 50 s on 4 vCPUs (AMD EPYC)."]}